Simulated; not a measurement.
{"title": "The binding of Ru–C pairs in Mo", "host": {"structure": "body-centred cubic", "space_group": "Im-3m (229)", "sites_in_the_supercell": 108, "its_shortest_side_Å": 13.4}, "method": "Plane-wave PAW DFT in VASP 6.6.1, at 0 K and with no zero-point energy, in one periodic supercell of the ideal crystal. The learned potential PET-MAD proposed starts, and r²SCAN relaxed them. PBEsol and RPBE are single points on those structures, scaled to each one's own volume, and might themselves prefer others. All three share r²SCAN's corrections for a denser k-mesh and for elastic images. Relaxations were at a fixed lattice, at 420 eV on a 2×2×2 Γ-centred mesh. The pairs' began shaken, and any symmetry that they nearly ended with was then made exact. The guests' values are from final single points at 500 eV, on a 3×3×3 Γ-centred mesh, with Gaussian smearing of 0.2 eV extrapolated to none. The denser mesh is 5×5×5 Γ-centred, with r²SCAN's density held, so VASP warns of its stress and forces, which aren't used. The potential relaxed 37 placings of the pair, and r²SCAN 4 of those: the nearest few, and the potential's lowest. So a lower form, or a bound one further apart, can have been missed. Of the forms that the potential's lowest led to, 1 lay over 0.12 eV above r²SCAN's lowest at the relaxations' settings, and went no further. Sites are compared without the correction for images, with a replaced atom going to the bulk. Alone, Ru was first relaxed without spin, and then given a starting moment in the final point. No lone moment over 0.15 μB lasted, and the pairs ran without spin. A run with spin began with a few cycles of PBEsol+U, which aren't meant to converge, so that its moments started full. No value has a U.", "definitions": "A binding energy is the total energy of the two lone guests' cells, less that of the pair's cell and the perfect one, so it's positive where they attract. It's corrected for each cell's elastic energy with its periodic images, by point dipoles in an anisotropic continuum, from r²SCAN's stresses and stiffness in all three methods. Each guest is on the site that r²SCAN found lowest for it alone, of those listed as tried, and may shift in a pair. Only the lowest place of each sort is given, and another, such as a second kind of void, can lie within 0.03 eV. The host lacks only the atoms that the guests replace. No further vacancy, antisite or third guest takes part, and nothing precipitates, though any of those may lie far lower. Spins are collinear, with no spin–orbit coupling. A relaxation volume is that by which the free crystal would swell, and a moment is that in the atom's own sphere. A guest's neighbours are the host's atoms up to 0.35 Å beyond its nearest. A lone guest's offset of under 0.1 Å from its site may only be left from a shaken start.", "lab_check": "Pairs of a substitutional and an interstitial guest missed our mark against measurements. For O with Ti, V and Ta in Nb, r²SCAN binds too weakly by 0.19, 0.14 and 0.24 eV (27, 25 and 80%), so its mean error is 37% of their mean binding, where the mark was 30%. The signs and the order are right. Those measurements (Lauf and Altstetter, Acta Metall. 27, 1979) rest on a model of trapping in alloys of a few per cent. No other host, and no interstitial but O, was checked.", "known_errors": "The cell's size is probably the largest error. Going from 108 to 256 atoms moved r²SCAN's binding energy of the closest pair by 0.004 eV (2%) for Al–Al in Cu and 0.005 (10%) for Cu–Cu in Al, but by 0.08 (48%) for Ti–O in Al, whose greatest fell by 0.06 (60%). So one of under about 0.1 eV may be the cell's, even where the methods agree. Relaxing at the coarser settings can leave 0.02 eV, which is 20% of a weak binding of 0.1 eV. In five cases, denser meshes moved r²SCAN's by up to 0.024 eV (at most 14% of a case's largest), and the other two methods', with the shared correction, by up to 0.04 (at most 42%). In two, a higher cutoff with harder datasets moved them by up to 0.008 eV (5%). Those tests moved a lone guest's relaxation volume by up to 1.3 Å³ (20%). A harder search with the same potential, from another seed, found no lower pair in 6 of 6 cases. All these tests were in Al or Cu, but for one of the self-consistent mesh in Mo. Halving the smearing moves a binding energy by 0.005 eV on average (5% of a weak one), and by up to 0.025. No second code has repeated these values.", "host's_volume_per_atom_Å³": {"r²SCAN": 15.7, "PBEsol": 15.36, "RPBE": 16.04}, "lone_guests_in_r²SCAN": {"Ru": {"site": "in place of Mo", "neighbours_Å": "8 Mo at 2.75", "off_its_site_Å": 0.0, "Bader_charge": -0.84, "moment_μB": 0.0, "relaxation_volume_Å³": -1.8, "principal_elastic_dipoles_eV": [-3.1, -3.1, -3.1]}, "C": {"site": "between the sites", "other_sites_tried_eV_above_it": {"off-centre in a vacancy of Mo": 1.43}, "neighbours_Å": "2 Mo at 1.95, 4 Mo at 2.18", "Bader_charge": -1.49, "relaxation_volume_Å³": 8.7, "principal_elastic_dipoles_eV": [8.5, 8.5, 27.2]}}, "pairs": [{"distance_Å": 1.92, "binding_energy_eV": {"r²SCAN": 0.482, "PBEsol": 0.477, "RPBE": 0.422}, "of_which_the_corrections_eV": {"for_images": -0.011, "to_the_densest_mesh": -0.026}, "r²SCAN": {"shared_neighbours": 0, "change_in_relaxation_volume_Å³": -0.5, "host's_largest_move_Å": 0.36, "Ru": {"neighbours_Å": "4 Mo at 2.58, 1 Mo at 2.84", "off_its_site_Å": 0.41, "Bader_charge": -0.58}, "C": {"neighbours_Å": "1 Mo at 2.00, 4 Mo at 2.17", "Bader_charge": -1.36}}}, {"distance_Å": 2.11, "binding_energy_eV": {"r²SCAN": -0.013, "PBEsol": -0.031, "RPBE": -0.021}, "of_which_the_corrections_eV": {"for_images": -0.007, "to_the_densest_mesh": -0.026}, "r²SCAN": {"shared_neighbours": 4, "change_in_relaxation_volume_Å³": 0.2, "host's_largest_move_Å": 0.38, "Ru": {"neighbours_Å": "4 Mo at 2.77, 2 Mo at 2.79, 2 Mo at 2.93, 2 Mo at 3.01", "off_its_site_Å": 0.07, "Bader_charge": -0.54}, "C": {"neighbours_Å": "2 Mo at 1.95, 2 Mo at 2.15, 1 Mo at 2.25", "Bader_charge": -1.38}}}, {"distance_Å": 3.56, "binding_energy_eV": {"r²SCAN": 0.055, "PBEsol": 0.054, "RPBE": 0.055}, "of_which_the_corrections_eV": {"for_images": -0.007, "to_the_densest_mesh": 0.0}, "r²SCAN": {"shared_neighbours": 2, "change_in_relaxation_volume_Å³": 0.0, "host's_largest_move_Å": 0.38, "Ru": {"neighbours_Å": "2 Mo at 2.71, 2 Mo at 2.75, 2 Mo at 2.76, 2 Mo at 2.80", "off_its_site_Å": 0.05, "Bader_charge": -0.82}, "C": {"neighbours_Å": "1 Mo at 1.95, 1 Mo at 1.96, 2 Mo at 2.17, 2 Mo at 2.18", "Bader_charge": -1.49}}}], "greatest_binding_energy_of_these_eV": {"r²SCAN": 0.482, "PBEsol": 0.477, "RPBE": 0.422}, "the_methods'_agreement": {"the_closest_form": "attracts in r²SCAN, PBEsol and RPBE", "each_method's_lowest_form": "attracts in r²SCAN, PBEsol and RPBE", "methods_that_prefer_another_form_than_r²SCAN's_by_over_0.02_eV": "none"}, "pairing_constant": {"about": "The number of pairs over the product of the lone guests' numbers, all three counted per host atom, in a dilute solution at equilibrium. It's summed over the listed forms that bind, each by its number of orientations, and has no vibrational or magnetic entropy, so it's good only to an order of magnitude at best. It's less sure where a lone guest rattles on its site, as F does in Cu, whose 24 orientations could as well count as one. The guests may not move fast enough to reach it.", "log10_at_100_°C": {"r²SCAN": 6.8, "PBEsol": 6.7, "RPBE": 6.0}, "log10_at_400_°C": {"r²SCAN": 3.9, "PBEsol": 3.9, "RPBE": 3.5}}, "atoms_near_r²SCAN's_lowest_pair_Å": "Ru 0.00 0.00 0.00; C 0.00 -1.92 0.00; Mo 0.00 -3.92 0.00; Mo -1.53 -2.02 1.53; Mo 1.53 -2.02 -1.53; Mo 1.53 -2.02 1.53; Mo -1.53 -2.02 -1.53; Mo 1.61 1.22 1.61; Mo -1.61 1.22 1.61; Mo -1.61 1.22 -1.61; Mo 1.61 1.22 -1.61; Mo 0.00 2.84 0.00; Mo 3.13 -0.37 0.00; Mo -3.13 -0.37 0.00; Mo 0.00 -0.37 3.13; Mo 0.00 -0.37 -3.13", "doubts": ["Some of these results are doubtful; see the notes after them."], "notes_on_the_results": {"doubts": ["At 2.11 Å, the correction to the densest mesh is over half the size of r²SCAN's binding energy, and a denser one could change it again. The methods share that correction, so their agreement doesn't test it."]}, "run_times": ["a reference's energy against its size, by r²SCAN in VASP (1 atoms): 62 s on 32 vCPUs (AMD EPYC).", "a reference's energy against its size, by PBEsol in VASP (1 atoms): 46 s on 32 vCPUs (AMD EPYC).", "a reference's energy against its size, by RPBE in VASP (1 atoms): 48 s on 32 vCPUs (AMD EPYC).", "a relaxation by r²SCAN at the quick settings, in VASP, 10 runs (108 to 109 atoms): 2,053 to 13,450 s each on 32 vCPUs (AMD EPYC, Intel Xeon).", "the strained host, for its stiffness, by r²SCAN in VASP, 6 runs (1 atoms): 311 to 1,766 s each on 32 vCPUs (AMD EPYC).", "tests of the perfect cell for a distortion and a moment, by r²SCAN in VASP (108 atoms): 12,443 s on 32 vCPUs (AMD EPYC).", "a single point by r²SCAN at the final settings, and on a denser mesh with its density held, in VASP, 7 runs (108 to 109 atoms): 4,574 to 15,641 s each on 32 vCPUs (AMD EPYC, Intel Xeon).", "a search with the learned potential PET-MAD, 6 runs: 36 to 136 s each on 8 vCPUs (AMD EPYC).", "a single point by PBEsol at the final settings, in VASP, 6 runs (108 to 109 atoms): 833 to 2,193 s each on 32 vCPUs (AMD EPYC, Intel Xeon).", "a single point by RPBE at the final settings, in VASP, 6 runs (108 to 109 atoms): 1,389 to 2,953 s each on 32 vCPUs (AMD EPYC, Intel Xeon)."]}